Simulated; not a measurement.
{"formula": "Fe3Rh4", "space_group": "I4/mmm", "property": "magnetocrystalline anisotropy and orbital moments", "method": {"name": "r²SCAN with spin–orbit coupling, in the projected form, by second variation, summed by tetrahedra", "program": "dft", "known_error": "On 20 ferromagnetic metals in our tests, given their measured structures and orders, it had the measured easy direction for 16 and the anisotropy constant within a factor of two for 10, but another order can reverse its sign. r²SCAN has no unique form for spins that can tilt. On 60 random magnets with small cells, in the DFT code but with smearing, older PAW data and coarser k-meshes, the spin–orbit part in its multicollinear form, which we trust less, differed from the projected form's by a median of 21%, and had the other sign for 6. In the projected form, second variation came within 10% of self-consistent runs for 56 of the 58 of those that had both."}, "notes": ["The anisotropy is for 0 K, and includes the dipolar energy. We haven't tested the orbital moments against measurements.", "An element's sites are numbered as they come in the structure.", "The remaining notes are on the crystal's structure and ground state.", "r²SCAN puts the magnetic metals Cr, Fe and Co too low in energy beside many of their compounds, so one that has been made can seem unstable, most of all where that element is among its competing phases.", "r²SCAN can give a metal moments that are too large, or that the real one lacks, and can choose the wrong order."], "caution": "The crystal's structure or ground state is in some doubt; see the notes after the results.", "values": {"anisotropy_constant_MJ_per_m3": -1.07, "anisotropy_energy_meV_per_magnetic_atom": -0.21, "easy_plane_at_right_angles_to": "c", "direction_is_clear_of_the_k_point_error": true, "field_that_turns_it_out_of_the_plane_T": 1.6, "spin_magnetisation_T": 1.69, "orbital_moments_μB": {"spins along c": {"Fe1": 0.059, "Fe2": 0.057, "Rh1": 0.07, "Rh2": 0.065}, "spins along a": {"Fe1": 0.061, "Fe2": 0.059, "Rh1": 0.081, "Rh2": 0.075}}}, "structure": {"cell": {"a": 2.943, "c": 21.799}, "sites": [["Fe", "2a", 0, 0, 0], ["Fe", "4e", 0, 0, 0.2837], ["Rh", "4e", 0, 0, 0.1506], ["Rh", "4e", 0, 0, 0.4327]], "relaxed_in": "r²SCAN", "starting_structure": "a calculated one from the Alexandria database"}, "ground_state": {"method": "r²SCAN", "program": "dft", "energy_above_hull_meV_per_atom": 101, "magnetic_order": "ferromagnetic"}, "notes_on_the_results": {"notes": ["Spin–orbit coupling is added to the collinear state by second variation. In r²SCAN the spin moments within atomic spheres are Fe1 3.38, Fe2 3.16, Rh1 1.09, Rh2 1.10 μB. The magnetic atoms are taken to be those of Fe1 and Fe2.", "The spins lie in the plane at right angles to c. Along c they cost 0.210 meV per magnetic atom more, so K = −1.07 MJ/m³, to within about 0.02 from the k-points and how they are summed.", "In meV per magnetic atom, the energy along a less that along c is made of −0.169 from spin–orbit coupling in second variation with smearing, −0.001 from removing the smearing and −0.040 from the dipolar fields between the atoms (without a sample's shape). Half the change in each element's spin–orbit energy is Fe −0.107, Rh −0.049. That splits what two elements cause together equally between them, and would add up to the first part if second order were exact.", "Orbital moments are means over a site's atoms, projected on orthogonalised (Löwdin) atomic orbitals, in second variation, and positive where parallel to the atom's spin.", "As a magnet it has no easy axis, and so no magnetic hardness.", "The dipolar part is summed over the spin density of the run without spin–orbit coupling. It leaves out each atom's field on itself, taking an atom to be all the points that lie nearest to it. With touching spheres as the atoms, it would be −0.039 meV per magnetic atom, in place of −0.040.", "In its projected form, r²SCAN sees the spin density only along the direction that is being tested, so a tilt of the spins away from that direction has no exchange field.", "The finest k-mesh has 3,136 points. The directions' energies are summed on it by tetrahedra, which have no smearing but converge more slowly with the k-mesh. The density, the spin and orbital moments and the elements' shares have a Gaussian smearing of 0.1 eV. The PAW data and the cutoff, of 561 eV, are the defaults of the DFT code.", "The remaining notes are on the crystal's structure and ground state.", "The crystal's relaxation moved far from the starting structure.", "The ground state leaves out spin–orbit coupling, which is strong on Rh, and can change or remove the moments, and with them the order and any gap."]}, "run_times": {"this_property": ["r²SCAN single point (7 atoms, 392 k-points, spin-polarised): 20 s on 4 vCPUs (Intel Xeon).", "NumPy and SciPy, dipolar sum over the spin density: 4 s on 4 vCPUs (Intel Xeon).", "r²SCAN single point with force-theorem magnetic anisotropy, continued from the converged state, 2 runs (7 atoms, 392 k-points, spin-polarised): 62 s and 2.7 min (3,136-point k-mesh for the non-self-consistent bands) on 4 vCPUs (Intel Xeon).", "Together these used 17 vCPU-minutes."]}}